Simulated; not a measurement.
{"formula": "CaPdGe", "space_group": "P-62m", "property": "electric field gradients and quadrupole couplings", "method": {"name": "r²SCAN", "program": "our DFT code", "known_error": "In our tests on 74 crystals, 83 quadrupole couplings of various elements lay typically 10% from the measured ones, and within 25% four times in five, though small ones can be far off."}, "notes": ["The gradients are for atoms at rest. Vzz is the tensor's principal value of largest size. A coupling is the size of eQVzz/h, for the isotope's tabulated quadrupole moment Q (Stone, IAEA, INDC(NDS)-0833, 2021). A site's number counts its element's sites in the structure's order."], "caution": "Some of these results are doubtful; see the notes after them.", "values": {"sites": {"Ca": {"Vzz_1e21_V_per_m2": -1.22, "asymmetry": 0.64, "Vzz_axis": "along c", "isotope": "43Ca", "quadrupole_coupling_size_MHz": 1.21, "highest_NQR_line_MHz": 0.248}, "Pd1": {"Vzz_1e21_V_per_m2": -2.2, "asymmetry": 0.0, "isotope": "105Pd", "quadrupole_coupling_size_MHz": 35.2, "highest_NQR_line_MHz": 10.6}, "Pd2": {"Vzz_1e21_V_per_m2": 17.9, "asymmetry": 0.0, "isotope": "105Pd", "quadrupole_coupling_size_MHz": 286, "highest_NQR_line_MHz": 85.9}, "Ge": {"Vzz_1e21_V_per_m2": 6.64, "asymmetry": 0.48, "isotope": "73Ge", "quadrupole_coupling_size_MHz": 31.5, "highest_NQR_line_MHz": 5.15}}}, "structure": {"cell": {"a": 7.081, "c": 4.06}, "sites": [["Ca", "3f", 0.4112, 0, 0], ["Pd", "1a", 0, 0, 0], ["Pd", "2d", "1/3", "2/3", 0.5], ["Ge", "3g", 0.7536, 0, 0.5]], "relaxed_in": "r²SCAN", "starting_structure": "a guess, made by putting other elements into a known structure and scaling its cell"}, "ground_state": {"method": "r²SCAN", "program": "our DFT code", "energy_above_hull_meV_per_atom": 121, "magnetic_order": "none"}, "notes_on_the_results": {"notes": ["The gradient at Pd1 and Pd2 is what is left of large parts that cancel. In our repeats of gradients over 0.3 × 10²¹ V/m² that passed our other checks, our DFT code's and VASP's sizes differed by over a quarter at 3 of 36 sites of Pd and 12 of 55 of Pt.", "At Pd1, Pd2 and Ge, a coarser mesh of k-points may change the gradient by up to a quarter, or by 0.04 × 10²¹ V/m² where it is small.", "The remaining notes are on the crystal's structure and ground state.", "The crystal lies 121 meV per atom above another structure of this formula, one from OQMD in space group Imm2."]}, "run_times": {"this_property": ["Our DFT code, r²SCAN single point with electric field gradients (9 atoms, 2,880 k-points): 17 s on 16 vCPUs (Intel Xeon).", "Our DFT code, r²SCAN single point with electric field gradients (9 atoms, 1,296 k-points): 70 s on 4 vCPUs (Intel Xeon).", "Together these used 9.2 vCPU-minutes."]}}